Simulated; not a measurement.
{"formula": "Mg3Fe3(PO4)4", "space_group": "P1", "property": "dielectric response", "method": {"name": "r²SCAN+U (U = 2.5 eV on Fe) finite displacements for the vibrations and the Born charges, by forces and Berry phases, and HSE06 perturbation theory for the electronic permittivity, at 0 K, in its magnetic order", "program": "dft", "known_error": "In our tests of this method on magnetic insulators in which HSE06 gave a value, most of them with a U, the electronic permittivity was typically 5% from the measured one (12 crystals, whose mean errors reached 10%), and the static one typically 7% (15, many measured at room temperature, whose mean errors reached 21%)."}, "notes": ["Perturbation theory here doesn't take r²SCAN with spin, so the electronic permittivity is HSE06's, on the same structure.", "The indices and the reflectance, at normal incidence, hold well below the gap and above the vibrations, and the polarisability is by Clausius and Mossotti's relation. A single permittivity is a mean over directions, and the single index and the reflectance follow from the mean electronic permittivity. The principal indices are listed lowest first, and the birefringence is their spread.", "Tensors have x along a and y in the plane of a and b, and a Born tensor is that of the atom at its site's listed position, with a row for each direction of the field. An element's sites are numbered in the structure's order.", "The listed frequencies are harmonic, at Γ and transverse, with each degenerate set given once. Stability away from Γ wasn't calculated.", "The static permittivity is for a cell that keeps its shape, so it leaves out any part from a piezoelectric strain.", "The remaining notes are on the crystal's structure and ground state.", "In our tests on oxides, the gap in r²SCAN with a U missed measured ones by 0.5 eV on average, and was about as often too wide as too narrow.", "r²SCAN+U can choose the wrong magnetic order, or give one to a crystal that really has none."], "caution": "The crystal's structure or ground state is in some doubt; see the notes after the results.", "values": {"static_permittivity": 5.92, "electronic_permittivity": 2.59, "ionic_permittivity": 3.34, "refractive_index": 1.61, "principal_refractive_indices": [1.584, 1.612, 1.627], "birefringence": 0.043, "reflectance_below_the_gap": 0.054, "electronic_polarisability_Å3_per_formula_unit": 26.8, "static_permittivity_tensor": [[5.91, -0.04, 0.08], [-0.04, 5.82, -0.01], [0.08, -0.01, 6.04]], "electronic_permittivity_tensor": [[2.63, 0.05, -0.01], [0.05, 2.53, 0], [-0.01, 0, 2.6]], "born_charges_e": [{"site": "Mg1", "mean": 2.28, "tensor": [[2.19, 0.03, 0.12], [0.15, 2.28, -0.2], [-0.08, 0.19, 2.36]]}, {"site": "Mg2", "mean": 2.04, "tensor": [[2.06, 0.14, 0.03], [0.06, 1.93, 0.1], [0.23, 0.02, 2.14]]}, {"site": "Mg3", "mean": 2.28, "tensor": [[2.14, -0.02, -0.08], [0.15, 2.15, 0.2], [0.08, -0.15, 2.55]]}, {"site": "Fe1", "mean": 2.15, "tensor": [[2.33, 0.26, 0.08], [0.17, 1.84, -0.06], [-0.18, -0.02, 2.26]]}, {"site": "Fe2", "mean": 2.16, "tensor": [[2.33, 0.27, 0.07], [0.17, 1.82, -0.05], [-0.2, -0.04, 2.32]]}, {"site": "Fe3", "mean": 2.16, "tensor": [[2.35, 0.26, -0.09], [0.15, 1.87, 0.01], [0.2, -0.04, 2.27]]}, {"site": "P1", "mean": 3.45, "tensor": [[3.9, -0.2, -0.3], [0, 3.22, -0.2], [0.04, -0.5, 3.25]]}, {"site": "P2", "mean": 3.45, "tensor": [[3.87, -0.2, 0.3], [-0.01, 3.38, 0.36], [0, 0.48, 3.08]]}, {"site": "P3", "mean": 3.39, "tensor": [[3.47, -0.04, 0.05], [-0.02, 3.46, 0.22], [0.07, 0.24, 3.24]]}, {"site": "P4", "mean": 3.42, "tensor": [[3.9, -0.09, -0.34], [-0.01, 3.36, -0.37], [0.06, -0.25, 3.0]]}, {"site": "O1", "mean": -1.61, "tensor": [[-1.64, -0.18, 0.36], [-0.24, -1.41, -0.26], [0.35, -0.32, -1.77]]}, {"site": "O2", "mean": -1.71, "tensor": [[-1.1, 0.03, -0.12], [0.03, -1.95, 0.55], [-0.22, 0.7, -2.08]]}, {"site": "O3", "mean": -1.64, "tensor": [[-1.95, -0.49, -0.05], [-0.54, -1.55, -0.24], [-0.11, -0.23, -1.43]]}, {"site": "O4", "mean": -1.74, "tensor": [[-2.67, 0.56, 0.24], [0.52, -1.24, 0.03], [0.34, -0.06, -1.32]]}, {"site": "O5", "mean": -1.75, "tensor": [[-2.67, 0.57, -0.21], [0.48, -1.17, -0.05], [-0.41, 0.08, -1.4]]}, {"site": "O6", "mean": -1.65, "tensor": [[-1.89, -0.55, 0.16], [-0.63, -1.67, 0.21], [0.17, 0.18, -1.39]]}, {"site": "O7", "mean": -1.6, "tensor": [[-1.36, -0.03, -0.28], [-0.07, -1.41, 0.32], [-0.4, 0.36, -2.02]]}, {"site": "O8", "mean": -1.72, "tensor": [[-1.04, 0, 0.1], [0.02, -2.16, -0.56], [0.22, -0.58, -1.95]]}, {"site": "O9", "mean": -1.71, "tensor": [[-1.01, -0.02, 0.13], [0.02, -2.14, -0.54], [0.2, -0.5, -1.98]]}, {"site": "O10", "mean": -1.62, "tensor": [[-1.64, -0.18, -0.37], [-0.23, -1.37, 0.24], [-0.38, 0.29, -1.85]]}, {"site": "O11", "mean": -1.64, "tensor": [[-1.94, -0.49, 0.07], [-0.55, -1.57, 0.25], [0.1, 0.18, -1.42]]}, {"site": "O12", "mean": -1.74, "tensor": [[-2.66, 0.53, -0.23], [0.51, -1.2, -0.02], [-0.35, 0.01, -1.36]]}, {"site": "O13", "mean": -1.66, "tensor": [[-2.34, 0.51, 0.05], [0.57, -1.35, 0.04], [0.13, -0.02, -1.31]]}, {"site": "O14", "mean": -1.63, "tensor": [[-1.93, -0.47, -0.06], [-0.5, -1.45, -0.26], [-0.09, -0.2, -1.51]]}, {"site": "O15", "mean": -1.64, "tensor": [[-1.65, -0.17, 0.36], [-0.23, -1.38, -0.26], [0.4, -0.32, -1.9]]}, {"site": "O16", "mean": -1.71, "tensor": [[-1.08, -0.03, -0.01], [0.03, -2.29, 0.53], [-0.17, 0.52, -1.77]]}], "infrared_active_frequencies_cm-1": [89, 101, 106, 116, 118, 129, 143, 144, 151, 157, 159, 181, 195, 198, 205, 214, 223, 230, 232, 239, 243, 251, 254, 262, 273, 276, 284, 294, 299, 305, 312, 319, 328, 330, 337, 359, 384, 388, 401, 449, 451, 457, 463, 479, 483, 498, 507, 554, 558, 560, 568, 596, 598, 608, 609, 613, 625, 629, 641, 953, 959, 966, 974, 1012, 1016, 1025, 1033, 1040, 1044, 1052, 1065, 1071, 1079, 1091, 1128], "permittivity_that_each_adds": [0.02, 0.0, 0.02, 0.0, 0.02, 0.07, 0.0, 0.01, 0.0, 0.0, 0.02, 0.05, 0.02, 0.01, 0.05, 0.01, 0.01, 0.01, 0.0, 0.14, 0.12, 0.18, 0.08, 0.3, 0.17, 0.01, 0.03, 0.05, 0.07, 0.15, 0.19, 0.07, 0.1, 0.01, 0.05, 0.11, 0.07, 0.09, 0.12, 0.0, 0.03, 0.01, 0.04, 0.0, 0.0, 0.01, 0.01, 0.01, 0.02, 0.0, 0.04, 0.08, 0.07, 0.0, 0.01, 0.0, 0.02, 0.01, 0.0, 0.03, 0.01, 0.01, 0.0, 0.11, 0.0, 0.03, 0.01, 0.06, 0.06, 0.11, 0.03, 0.02, 0.0, 0.0, 0.0], "other_optical_frequencies_cm-1": [], "highest_polar_longitudinal_frequency_cm-1": 1172}, "structure": {"cell": {"a": 5.141, "b": 7.62, "c": 8.31, "alpha": 90.2, "beta": 90.29, "gamma": 94.63}, "sites": [["Mg", "1a", 0, 0, 0], ["Mg", "1a", 0.0946, 0.1108, 0.6477], ["Mg", "1a", 0.503, 0.4981, 0.5016], ["Fe", "1a", 0.4134, 0.377, 0.1477], ["Fe", "1a", 0.5943, 0.6167, 0.8557], ["Fe", "1a", 0.9155, 0.8812, 0.3553], ["P", "1a", 0.0415, 0.6985, 0.6935], ["P", "1a", 0.4651, 0.7986, 0.1927], ["P", "1a", 0.5381, 0.1983, 0.8059], ["P", "1a", 0.9672, 0.2989, 0.3121], ["O", "1a", 0.0483, 0.2378, 0.1423], ["O", "1a", 0.0621, 0.8596, 0.5821], ["O", "1a", 0.1823, 0.4389, 0.3639], ["O", "1a", 0.2008, 0.8801, 0.1949], ["O", "1a", 0.3067, 0.6189, 0.6949], ["O", "1a", 0.3148, 0.0645, 0.8587], ["O", "1a", 0.4469, 0.2593, 0.6385], ["O", "1a", 0.4419, 0.6381, 0.0792], ["O", "1a", 0.5633, 0.3557, 0.9238], ["O", "1a", 0.5517, 0.7422, 0.363], ["O", "1a", 0.6812, 0.9345, 0.1361], ["O", "1a", 0.7001, 0.3762, 0.3096], ["O", "1a", 0.8011, 0.1165, 0.8016], ["O", "1a", 0.8254, 0.5621, 0.6365], ["O", "1a", 0.958, 0.7555, 0.8642], ["O", "1a", 0.9537, 0.1434, 0.4302]], "relaxed_in": "r²SCAN+U (U = 2.5 eV on Fe)", "starting_structure": "a calculated one from the Materials Project"}, "ground_state": {"method": "r²SCAN+U", "program": "dft", "energy_above_hull_meV_per_atom": 7, "magnetic_order": "ferrimagnetic", "kind_of_order_is_decided_in_this_method": false}, "notes_on_the_results": {"notes": ["Of the 3.34 that the ions add to the mean permittivity, 0.30 comes from the vibration at 262 cm⁻¹ (kinetic energy 41% O, 37% Mg and 17% Fe). The lowest vibration that adds 0.1 or more is at 239 cm⁻¹ (41% O, 25% Fe and 25% Mg), and adds 0.14. The polar vibrations' mean frequency, weighted by what each adds and taken over inverse squares, is 297 cm⁻¹. That leaves out those under 129 cm⁻¹, which together add only 0.07.", "The lowest optical vibration's kinetic energy is 48% O, 34% Fe and 12% P, and the highest one's 61% O and 39% P.", "For comparison, the crystal was relaxed again and calculated wholly in PBEsol, with a U of 3.5 eV on Fe. Its volume there is 0.5% larger. Its gap on the k-mesh is then 3.12 eV. That gives a mean electronic permittivity of 2.82 and a static one of 6.31, with the lowest vibration at 87 cm⁻¹. That relaxation, and any run in PBEsol with phonons or Berry phases, count in this record's times, but not in its values.", "The remaining notes are on the crystal's structure and ground state.", "The magnetic order is undecided, since the lowest states are too close to rank with confidence."]}, "run_times": {"this_property": ["r²SCAN+U finite-difference Γ-point phonons with their ground state (26 atoms, 32 k-points, spin-polarised): 23 min on 16 vCPUs (AMD EPYC).", "r²SCAN+U single point with Berry-phase polarisation, 157 runs (26 atoms, 45 k-points, spin-polarised): 14 to 54 s each on 16 vCPUs, summing to 58 min.", "HSE06 single point (26 atoms, 8 k-points, spin-polarised): 3.5 min on 16 vCPUs (AMD EPYC).", "HSE06 DFPT permittivity and Born charges with their ground state (26 atoms, 8 k-points, further k-points of its own for the field's response, spin-polarised): 7.1 min on 16 vCPUs (AMD EPYC).", "PBEsol+U single point, 3 runs (26 atoms, spin-polarised): from 9 s (32 k-points) to 37 s (144 k-points) on 16 vCPUs (AMD EPYC), summing to 58 s.", "PBEsol+U search for the lowest filling of the orbitals (26 atoms, 8 k-points, spin-polarised, light settings): 43 s on 4 vCPUs (Intel Xeon).", "PBEsol+U relaxation (26 atoms, 32 k-points, spin-polarised, 6 steps): 23 s on 16 vCPUs (AMD EPYC).", "PBEsol+U single point with band energies, 2 runs (26 atoms, 144 k-points, spin-polarised): 35 s (bands at 68 k-points) and 54 s (bands at 132 k-points) on 16 vCPUs (AMD EPYC).", "PBEsol+U DFPT Γ-point phonons, permittivity and Born charges with their ground state (26 atoms, 32 k-points, spin-polarised): 69 min on 16 vCPUs (AMD EPYC).", "Together these used 44 vCPU-hours."]}}